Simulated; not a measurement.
{"formula": "ZrS2", "space_group": "P6_3mc", "property": "point defect", "of": {"defect": "V on Zr's site"}, "method": {"name": "HSE06 supercell at one k-point, with the atoms held where r²SCAN+rVV10 left them after a search in PBEsol, and corrected for its size", "program": "VASP 6.6.1, with our DFT code for the band gap and the permittivities, and pydefect 0.10.1 for the correction", "known_error": "Twelve levels of V to Ni in five semiconductors, none an oxide or halide, lay 0.2 eV too near the valence band on average and up to 0.75."}, "notes": ["Charges from +1 to −1 were calculated, in a supercell of 54 atoms whose images lie 11.0 Å apart. There, at one mean-value k-point, away from Γ, VASP relaxed 15 defect structures with PBEsol, and then, with r²SCAN+rVV10, the best at each charge that the defect held. A relaxation stops, often at its first step in the second functional, once it is predicted to gain under 4 meV more in the first or 8 meV in the second, and that gain is counted. One that runs out of steps may have up to 50 meV left. The size correction (after Kumagai and Oba) uses a static permittivity of 5 to 43 by axis.", "Where V has a partly filled d or f shell, its levels are less sure, since its structures and spins come from semilocal functionals, and a hybrid too can misplace such a shell.", "Only the nearest neighbours are listed, so longer bonds may be left out.", "The remaining notes are on the crystal's structure and ground state.", "The gap in r²SCAN+rVV10 is typically 20 to 30% too narrow, by our tests."], "values": {"host_band_gap_eV": 1.78, "stable_charges": [0, -1], "transition_levels": [{"charges": "0/-1", "above_valence_band_eV": 0.54, "below_conduction_band_eV": 1.24}]}, "structure": {"cell": {"a": 3.677, "c": 11.854}, "sites": [["Zr", "2b", "1/3", "2/3", 0], ["S", "2a", 0, 0, 0.1216], ["S", "2b", "1/3", "2/3", 0.3785]], "relaxed_in": "r²SCAN+rVV10", "starting_structure": "a calculated one from the Open Quantum Materials Database"}, "ground_state": {"method": "r²SCAN+rVV10", "program": "our DFT code", "energy_above_hull_meV_per_atom": 0, "magnetic_order": "none"}, "notes_on_the_results": {"notes": ["VASP then ran HSE06 on three of the defect's structures and on the perfect cell, with the atoms held. Those are the states that were stable in r²SCAN or might become so, with any other spin that lay lowest in PBEsol but that neither of the two could hold, and the hybrid hasn't tested any other charge. The valence-band top is the perfect cell's highest level, moved by r²SCAN's step from its k-point to the true top, and the gap of 1.8 eV is HSE06's by our DFT code.", "As the Fermi level rises through the gap, the defect's charge goes from 0 to −1. (0/−1) lies 0.54 eV above the valence-band top and 1.24 eV below the conduction-band bottom. No positive state was found to be stable in the gap (though the crossing (+1/0) lies only 0.09 eV inside the valence band).", "Counting from the valence-band top, the study from r²SCAN+rVV10's energies, in the same gap, has (+1/0) at 0.38 eV; (0/−1) at 0.83 eV.", "At a charge of 0, with one unpaired electron and 85% of the atoms' spin on one V, it has 6 S at 2.26 to 2.58 Å, where Zr had 6 S at 2.57 Å. At a charge of −1, with two unpaired electrons and 94% of the atoms' spin on one V, it has 6 S at 2.47 to 2.53 Å, where Zr had 6 S at 2.57 Å."]}, "run_times": {"this_property": ["Our DFT code, r²SCAN single point, 2 runs (6 atoms): 6 s (72 k-points) and 8 s (400 k-points) on 4 vCPUs (AMD EPYC).", "Our DFT code, r²SCAN single point with band energies, 4 runs (6 atoms): from 6 s (72 k-points, bands at 24 k-points) to 9 s (72 k-points, bands at 64 k-points) on 4 vCPUs (AMD EPYC), summing to 30 s.", "Our DFT code, HSE06 single point with band energies (6 atoms, 192 k-points, bands at 1 k-point): 22 s on 16 vCPUs (AMD EPYC).", "Our DFT code, r²SCAN DFPT Γ-point phonons, permittivity and Born charges with their ground state (6 atoms, 192 k-points, 576-point k-mesh for the density and further k-points of its own for the field's response): 22 s on 16 vCPUs (AMD EPYC).", "pydefect, finite-size charge corrections, 15 runs: 2 to 3 s each on 4 vCPUs (AMD EPYC), summing to 38 s.", "Its runs, timed or not, include those on the perfect crystal, and the semilocal search for the defect's structures."]}}